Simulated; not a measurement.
{"material": "amorphous Si₀.₉La₀.₁O₁.₄₂N₀.₃₅ on 4H-SiC", "family": "amorphous insulators on GaN and silicon carbide", "design": {"channel": "4H-SiC", "host": "Si", "guest": "La", "share": 0.1, "nitrogen": 0.2}, "what": "one periodic stack of amorphous Si₀.₉La₀.₁O₁.₄₂N₀.₃₅ and 4H-SiC(0001), with two interfaces", "formula": "La4C120H24N16O64Si155", "method": "Quenched from the melt with the learned potential PET-MAD, and partly relaxed in r²SCAN with the channel's inner planes held. The barriers use this stack's line-up, HSE06 edges for the channel, and dielectric-dependent PBE0 edges for the vibrating glass. The channel is two mirrored halves, whose backs are capped with hydrogen and face each other across a gap.", "check_against_measurements": {"summary": "Barriers for holes were compared with 18 photoemission values from three groups, mostly of simple oxides on GaN. A change of insulator within one group's values was 0.63 eV off, against 1.03 eV for predicting no change, but among the metal oxides alone it was hardly better than predicting no change. Barriers for electrons failed the same check (1.6 eV off, no better than no change), and oxynitrides, the interface's own dipole and the other properties are unchecked.", "properties": {"barrier for holes": {"bar": "missed, with an error in a change of 0.63 eV, where 0.5 was allowed and predicting no change gives 1.03", "least_change_taken_as_resolved": "0.65 eV"}}, "failed": {"barrier for electrons": "an error in a change of 1.63 eV, against a bar of 0.50 and 1.60 for predicting no change"}}, "known_limit": "Against 12 measured cases on GaN and SiC, ten of this method's conduction edges were within about 0.8 eV, as often high as low. MgO's was about 3 eV too low, and that of an oxide of Al and Ti 1.5 eV too high. So a change in the barrier for electrons between insulators was no better than predicting none.", "caveats": ["By our own rule, a cell is partly crystallised if its cations' strongest Bragg peak is over half a perfect crystal's. Glassy ones have 0.15 to 0.4 of it, and some lie between.", "The hybrid's gaps of these glasses can miss those of real films by about 2 eV either way. Silica's is 9.9 eV against a measured 8.9 (Afanas'ev and Stesmans, 2000), and MgO's barriers on GaN are 2.3 eV for holes and 0.1 for electrons, against a measured 1.2 and 2.8 (Supardan and colleagues, 2019)."], "against_photoemission": "This very pair wasn't compared. In the check's SiO₂ on 4H-SiC, the insulator's conduction edge over the channel's valence edge is 0.13 eV above one group's measured value, and the barrier for holes is 0.88 eV above one group's measured value. Nitrogen moves the valence edge, and this design may miss by another amount.", "quench_ps": 13.8, "partly_crystallised": false, "strongest_bragg_peak_of_the_cations": 0.194, "barriers_ev": {"electrons": 2.275, "holes": 1.557}, "r2scan_gap_at_one_k_point_ev": 1.633, "largest_force_left_ev_angstrom": 0.071, "structure_from_learned_potential": {"lattice_angstrom": [[9.228, 5.328, 0.0], [-9.228, 5.328, 0.0], [0.0, 0.0, 46.752]], "sites_fractional": [["Si", 0.0006, 0.5021, 0.5866], ["Si", 0.1718, 0.8395, 0.5869], ["Si", 0.9975, 0.0012, 0.5861], ["Si", 0.1592, 0.3284, 0.5889], ["Si", 0.3346, 0.677, 0.5853], ["Si", 0.3364, 0.1687, 0.5859], ["Si", 0.4999, 0.4971, 0.5863], ["Si", 0.6608, 0.8287, 0.5874], ["Si", 0.5036, 0.005, 0.5827], ["Si", 0.6677, 0.3357, 0.5846], ["Si", 0.8319, 0.668, 0.586], ["Si", 0.8328, 0.1653, 0.5854], ["C", 0.1656, 0.6701, 0.5728], ["C", 0.3336, 0.0031, 0.5717], ["C", 0.1677, 0.1684, 0.5736], ["C", 0.3304, 0.5013, 0.5762], ["C", 0.501, 0.8358, 0.5712], ["C", 0.4998, 0.3339, 0.5714], ["C", 0.6641, 0.6644, 0.5728], ["C", 0.8295, 0.9966, 0.5726], ["C", 0.6706, 0.171, 0.572], ["C", 0.8349, 0.5024, 0.5728], ["C", 0.0021, 0.8357, 0.5742], ["C", 0.0002, 0.3347, 0.5731], ["Si", 0.1663, 0.6675, 0.5323], ["Si", 0.3326, 0.0003, 0.5318], ["Si", 0.1668, 0.1673, 0.5327], ["Si", 0.3323, 0.4998, 0.5332], ["Si", 0.5004, 0.8335, 0.5316], ["Si", 0.4999, 0.3335, 0.5317], ["Si", 0.6661, 0.6661, 0.5324], ["Si", 0.8322, 0.9989, 0.5324], ["Si", 0.6678, 0.1676, 0.5317], ["Si", 0.8337, 0.5005, 0.5323], ["Si", 0.0007, 0.834, 0.5327], ["Si", 0.0004, 0.3336, 0.5326], ["C", 0.1667, 0.5, 0.519], ["C", 0.3333, 0.8333, 0.519], ["C", 0.1667, 1.0, 0.519], ["C", 0.3333, 0.3333, 0.519], ["C", 0.5, 0.6667, 0.519], ["C", 0.5, 0.1667, 0.519], ["C", 0.6667, 0.5, 0.519], ["C", 0.8333, 0.8333, 0.519], ["C", 0.6667, 1.0, 0.519], ["C", 0.8333, 0.3333, 0.519], ["C", 0.0, 0.6667, 0.519], ["C", 0.0, 0.1667, 0.519], ["Si", 0.1667, 0.5, 0.4784], ["Si", 0.3333, 0.8333, 0.4784], ["Si", 0.1667, 1.0, 0.4784], ["Si", 0.3333, 0.3333, 0.4784], ["Si", 0.5, 0.6667, 0.4784], ["Si", 0.5, 0.1667, 0.4784], ["Si", 0.6667, 0.5, 0.4784], ["Si", 0.8333, 0.8333, 0.4784], ["Si", 0.6667, 1.0, 0.4784], ["Si", 0.8333, 0.3333, 0.4784], ["Si", 0.0, 0.6667, 0.4784], ["Si", 0.0, 0.1667, 0.4784], ["C", 0.1667, 0.6667, 0.465], ["C", 0.3333, 0.0, 0.465], ["C", 0.1667, 0.1667, 0.465], ["C", 0.3333, 0.5, 0.465], ["C", 0.5, 0.8333, 0.465], ["C", 0.5, 0.3333, 0.465], ["C", 0.6667, 0.6667, 0.465], ["C", 0.8333, 0.0, 0.465], ["C", 0.6667, 0.1667, 0.465], ["C", 0.8333, 0.5, 0.465], ["C", 0.0, 0.8333, 0.465], ["C", 0.0, 0.3333, 0.465], ["Si", 0.1667, 0.6667, 0.4246], ["Si", 0.3333, 0.0, 0.4246], ["Si", 0.1667, 0.1667, 0.4246], ["Si", 0.3333, 0.5, 0.4246], ["Si", 0.5, 0.8333, 0.4246], ["Si", 0.5, 0.3333, 0.4246], ["Si", 0.6667, 0.6667, 0.4246], ["Si", 0.8333, 0.0, 0.4246], ["Si", 0.6667, 0.1667, 0.4246], ["Si", 0.8333, 0.5, 0.4246], ["Si", 0.0, 0.8333, 0.4246], ["Si", 0.0, 0.3333, 0.4246], ["C", 1.0, 0.5, 0.4112], ["C", 0.1667, 0.8333, 0.4112], ["C", 0.0, 0.0, 0.4112], ["C", 0.1667, 0.3333, 0.4112], ["C", 0.3333, 0.6667, 0.4112], ["C", 0.3333, 0.1667, 0.4112], ["C", 0.5, 0.5, 0.4112], ["C", 0.6667, 0.8333, 0.4112], ["C", 0.5, 1.0, 0.4112], ["C", 0.6667, 0.3333, 0.4112], ["C", 0.8333, 0.6667, 0.4112], ["C", 0.8333, 0.1667, 0.4112], ["Si", 1.0, 0.5, 0.3707], ["Si", 0.1667, 0.8333, 0.3707], ["Si", 0.0, 0.0, 0.3707], ["Si", 0.1667, 0.3333, 0.3707], ["Si", 0.3333, 0.6667, 0.3707], ["Si", 0.3333, 0.1667, 0.3707], ["Si", 0.5, 0.5, 0.3707], ["Si", 0.6667, 0.8333, 0.3707], ["Si", 0.5, 1.0, 0.3707], ["Si", 0.6667, 0.3333, 0.3707], ["Si", 0.8333, 0.6667, 0.3707], ["Si", 0.8333, 0.1667, 0.3707], ["C", 0.1667, 0.6667, 0.3572], ["C", 0.3333, 0.0, 0.3572], ["C", 0.1667, 0.1667, 0.3572], ["C", 0.3333, 0.5, 0.3572], ["C", 0.5, 0.8333, 0.3572], ["C", 0.5, 0.3333, 0.3572], ["C", 0.6667, 0.6667, 0.3572], ["C", 0.8333, 0.0, 0.3572], ["C", 0.6667, 0.1667, 0.3572], ["C", 0.8333, 0.5, 0.3572], ["C", 0.0, 0.8333, 0.3572], ["C", 0.0, 0.3333, 0.3572], ["H", 0.1667, 0.6667, 0.3344], ["H", 0.3333, 0.0, 0.3344], ["H", 0.1667, 0.1667, 0.3344], ["H", 0.3333, 0.5, 0.3344], ["H", 0.5, 0.8333, 0.3344], ["H", 0.5, 0.3333, 0.3344], ["H", 0.6667, 0.6667, 0.3344], ["H", 0.8333, 0.0, 0.3344], ["H", 0.6667, 0.1667, 0.3344], ["H", 0.8333, 0.5, 0.3344], ["H", 0.0, 0.8333, 0.3344], ["H", 0.0, 0.3333, 0.3344], ["Si", 0.0043, 0.5031, 0.0009], ["Si", 0.1661, 0.8324, 1.0], ["Si", 0.0016, 0.0023, 0.0021], ["Si", 0.1641, 0.3333, 0.0032], ["Si", 0.3351, 0.6744, 0.9993], ["Si", 0.3345, 0.1731, 0.0019], ["Si", 0.5026, 0.5039, 0.0007], ["Si", 0.6722, 0.8389, 0.9978], ["Si", 0.5082, 0.0132, 0.9979], ["Si", 0.6688, 0.3408, 0.0008], ["Si", 0.8314, 0.6671, 0.9997], ["Si", 0.8336, 0.1737, 0.9983], ["C", 0.1691, 0.6698, 0.0145], ["C", 0.3351, 0.003, 0.0117], ["C", 0.1675, 0.1695, 0.0157], ["C", 0.3338, 0.504, 0.0121], ["C", 0.504, 0.8406, 0.0112], ["C", 0.5014, 0.3372, 0.0145], ["C", 0.6678, 0.6714, 0.0136], ["C", 0.8349, 0.0061, 0.0126], ["C", 0.6703, 0.1738, 0.0133], ["C", 0.8373, 0.5043, 0.0136], ["C", 0.9994, 0.8333, 0.013], ["C", 0.9989, 0.3347, 0.0141], ["Si", 0.1671, 0.6673, 0.0543], ["Si", 0.334, 0.0001, 0.0534], ["Si", 0.1667, 0.1671, 0.0552], ["Si", 0.3337, 0.5011, 0.0538], ["Si", 0.5009, 0.835, 0.0529], ["Si", 0.5005, 0.334, 0.0544], ["Si", 0.6671, 0.6679, 0.0538], ["Si", 0.833, 0.0011, 0.0535], ["Si", 0.6675, 0.1677, 0.0537], ["Si", 0.8341, 0.5008, 0.054], ["Si", 0.9995, 0.8325, 0.0538], ["Si", 0.9989, 0.3329, 0.0544], ["C", 0.1667, 0.5, 0.0672], ["C", 0.3333, 0.8333, 0.0672], ["C", 0.1667, 1.0, 0.0672], ["C", 0.3333, 0.3333, 0.0672], ["C", 0.5, 0.6667, 0.0672], ["C", 0.5, 0.1667, 0.0672], ["C", 0.6667, 0.5, 0.0672], ["C", 0.8333, 0.8333, 0.0672], ["C", 0.6667, 1.0, 0.0672], ["C", 0.8333, 0.3333, 0.0672], ["C", 0.0, 0.6667, 0.0672], ["C", 0.0, 0.1667, 0.0672], ["Si", 0.1667, 0.5, 0.1077], ["Si", 0.3333, 0.8333, 0.1077], ["Si", 0.1667, 1.0, 0.1077], ["Si", 0.3333, 0.3333, 0.1077], ["Si", 0.5, 0.6667, 0.1077], ["Si", 0.5, 0.1667, 0.1077], ["Si", 0.6667, 0.5, 0.1077], ["Si", 0.8333, 0.8333, 0.1077], ["Si", 0.6667, 1.0, 0.1077], ["Si", 0.8333, 0.3333, 0.1077], ["Si", 0.0, 0.6667, 0.1077], ["Si", 0.0, 0.1667, 0.1077], ["C", 0.1667, 0.6667, 0.1212], ["C", 0.3333, 0.0, 0.1212], ["C", 0.1667, 0.1667, 0.1212], ["C", 0.3333, 0.5, 0.1212], ["C", 0.5, 0.8333, 0.1212], ["C", 0.5, 0.3333, 0.1212], ["C", 0.6667, 0.6667, 0.1212], ["C", 0.8333, 0.0, 0.1212], ["C", 0.6667, 0.1667, 0.1212], ["C", 0.8333, 0.5, 0.1212], ["C", 0.0, 0.8333, 0.1212], ["C", 0.0, 0.3333, 0.1212], ["Si", 0.1667, 0.6667, 0.1616], ["Si", 0.3333, 0.0, 0.1616], ["Si", 0.1667, 0.1667, 0.1616], ["Si", 0.3333, 0.5, 0.1616], ["Si", 0.5, 0.8333, 0.1616], ["Si", 0.5, 0.3333, 0.1616], ["Si", 0.6667, 0.6667, 0.1616], ["Si", 0.8333, 0.0, 0.1616], ["Si", 0.6667, 0.1667, 0.1616], ["Si", 0.8333, 0.5, 0.1616], ["Si", 0.0, 0.8333, 0.1616], ["Si", 0.0, 0.3333, 0.1616], ["C", 1.0, 0.5, 0.1749], ["C", 0.1667, 0.8333, 0.1749], ["C", 0.0, 0.0, 0.1749], ["C", 0.1667, 0.3333, 0.1749], ["C", 0.3333, 0.6667, 0.1749], ["C", 0.3333, 0.1667, 0.1749], ["C", 0.5, 0.5, 0.1749], ["C", 0.6667, 0.8333, 0.1749], ["C", 0.5, 1.0, 0.1749], ["C", 0.6667, 0.3333, 0.1749], ["C", 0.8333, 0.6667, 0.1749], ["C", 0.8333, 0.1667, 0.1749], ["Si", 1.0, 0.5, 0.2154], ["Si", 0.1667, 0.8333, 0.2154], ["Si", 0.0, 0.0, 0.2154], ["Si", 0.1667, 0.3333, 0.2154], ["Si", 0.3333, 0.6667, 0.2154], ["Si", 0.3333, 0.1667, 0.2154], ["Si", 0.5, 0.5, 0.2154], ["Si", 0.6667, 0.8333, 0.2154], ["Si", 0.5, 1.0, 0.2154], ["Si", 0.6667, 0.3333, 0.2154], ["Si", 0.8333, 0.6667, 0.2154], ["Si", 0.8333, 0.1667, 0.2154], ["C", 0.1667, 0.6667, 0.2289], ["C", 0.3333, 0.0, 0.2289], ["C", 0.1667, 0.1667, 0.2289], ["C", 0.3333, 0.5, 0.2289], ["C", 0.5, 0.8333, 0.2289], ["C", 0.5, 0.3333, 0.2289], ["C", 0.6667, 0.6667, 0.2289], ["C", 0.8333, 0.0, 0.2289], ["C", 0.6667, 0.1667, 0.2289], ["C", 0.8333, 0.5, 0.2289], ["C", 0.0, 0.8333, 0.2289], ["C", 0.0, 0.3333, 0.2289], ["H", 0.1667, 0.6667, 0.2518], ["H", 0.3333, 0.0, 0.2518], ["H", 0.1667, 0.1667, 0.2518], ["H", 0.3333, 0.5, 0.2518], ["H", 0.5, 0.8333, 0.2518], ["H", 0.5, 0.3333, 0.2518], ["H", 0.6667, 0.6667, 0.2518], ["H", 0.8333, 0.0, 0.2518], ["H", 0.6667, 0.1667, 0.2518], ["H", 0.8333, 0.5, 0.2518], ["H", 0.0, 0.8333, 0.2518], ["H", 0.0, 0.3333, 0.2518], ["O", 0.6512, 0.7488, 0.8131], ["Si", 0.9747, 0.146, 0.636], ["Si", 0.5453, 0.6195, 0.8353], ["Si", 0.5294, 0.3263, 0.8417], ["Si", 0.0629, 0.6676, 0.7455], ["O", 0.4987, 0.0065, 0.6173], ["O", 0.2007, 0.4203, 0.7283], ["O", 0.1555, 0.6671, 0.9167], ["O", 0.6076, 0.3682, 0.7687], ["O", 0.0379, 0.6911, 0.7786], ["O", 0.0053, 0.5072, 0.6212], ["Si", 0.5784, 0.4676, 0.6888], ["O", 0.6774, 0.2449, 0.9169], ["O", 0.6418, 0.1391, 0.7736], ["Si", 0.0769, 0.2257, 0.8399], ["La", 0.1997, 0.981, 0.8433], ["Si", 0.975, 0.3801, 0.8024], ["O", 0.5324, 0.3268, 0.6682], ["O", 0.5327, 0.467, 0.8253], ["Si", 0.706, 0.8001, 0.7805], ["O", 0.6596, 0.8544, 0.6813], ["O", 0.6905, 0.8495, 0.9637], ["O", 0.1571, 0.6344, 0.6693], ["N", 0.158, 0.1649, 0.9196], ["N", 0.4132, 0.8928, 0.6678], ["Si", 0.5195, 0.0195, 0.6926], ["O", 0.6609, 0.6014, 0.6658], ["O", 0.3196, 0.6819, 0.9642], ["O", 0.0817, 0.9361, 0.8825], ["O", 0.2296, 0.7568, 0.735], ["N", 0.0791, 0.3819, 0.9153], ["Si", 0.1277, 0.7087, 0.8075], ["N", 0.9295, 0.842, 0.6698], ["Si", 0.6105, 0.5036, 0.7538], ["N", 0.0714, 0.1848, 0.8738], ["N", 0.1232, 0.5398, 0.8111], ["O", 0.6648, 0.3641, 0.9661], ["O", 0.0793, 0.1144, 0.8138], ["O", 0.2075, 0.859, 0.6224], ["O", 0.8962, 0.4786, 0.8958], ["Si", 0.7019, 0.8689, 0.9277], ["O", 0.2198, 0.3805, 0.8355], ["Si", 0.5089, 0.3252, 0.6339], ["Si", 0.0648, 0.5193, 0.8976], ["Si", 0.1633, 0.1581, 0.9541], ["N", 0.7999, 0.8609, 0.7202], ["O", 0.6537, 0.3717, 0.8665], ["N", 0.84, 0.2031, 0.9604], ["O", 0.5756, 0.9538, 0.7193], ["Si", 0.8541, 0.2089, 0.6853], ["O", 0.0274, 0.0158, 0.9676], ["O", 0.358, 0.441, 0.8979], ["Si", 0.7169, 0.3929, 0.8985], ["Si", 0.0346, 0.3599, 0.7382], ["O", 0.4428, 0.4731, 0.7526], ["O", 0.6343, 0.8024, 0.6211], ["O", 0.653, 0.3362, 0.6195], ["Si", 0.839, 0.9179, 0.6835], ["O", 0.2912, 0.8457, 0.8034], ["O", 0.156, 0.5464, 0.8681], ["O", 0.4626, 0.6736, 0.7154], ["O", 0.8065, 0.6438, 0.9648], ["Si", 0.2306, 0.5365, 0.8383], ["Si", 0.3746, 0.5022, 0.7242], ["La", 0.4309, 0.9405, 0.7607], ["Si", 0.17, 0.6692, 0.951], ["O", 0.0063, 0.491, 0.7433], ["N", 0.8593, 0.9327, 0.9125], ["O", 0.126, 0.2966, 0.6243], ["O", 0.341, 0.7171, 0.6201], ["O", 0.829, 0.6722, 0.6203], ["N", 0.0333, 0.5016, 0.9641], ["O", 0.8441, 0.1602, 0.6202], ["Si", 0.6658, 0.2826, 0.7883], ["O", 0.0571, 0.7394, 0.8344], ["O", 0.4068, 0.0474, 0.7111], ["O", 0.8884, 0.5708, 0.6649], ["N", 0.9175, 0.0995, 0.6713], ["O", 0.5182, 0.5032, 0.9658], ["O", 0.3737, 0.2142, 0.8533], ["Si", 0.6733, 0.1259, 0.9398], ["O", 0.9447, 0.3597, 0.6688], ["O", 0.8382, 0.395, 0.7947], ["N", 0.9333, 0.2275, 0.8219], ["N", 0.9798, 0.732, 0.7253], ["Si", 0.6212, 0.8293, 0.7212], ["N", 0.6404, 0.4875, 0.9154], ["Si", 0.0046, 0.5205, 0.656], ["O", 0.1355, 0.3012, 0.9666], ["Si", 0.5373, 0.5625, 0.9001], ["O", 0.4926, 0.4654, 0.6218], ["O", 0.6817, 0.1513, 0.6829], ["O", 0.9929, 0.0175, 0.6209], ["Si", 0.3637, 0.8753, 0.6339], ["O", 0.0064, 0.2797, 0.7721], ["Si", 0.9524, 0.1266, 0.7949], ["Si", 0.0088, 0.3427, 0.9492], ["O", 0.5388, 0.0567, 0.9638], ["O", 0.157, 0.8031, 0.9651], ["O", 0.3161, 0.1882, 0.9673], ["Si", 0.185, 0.3107, 0.9001], ["O", 0.912, 0.2361, 0.7188], ["N", 0.7391, 0.6753, 0.7646], ["O", 0.5952, 0.6286, 0.8682], ["O", 0.8444, 0.9707, 0.7827], ["La", 0.1678, 0.8461, 0.6899], ["Si", 0.8186, 0.7139, 0.7299], ["Si", 0.6595, 0.503, 0.9516], ["O", 0.4123, 0.4407, 0.695], ["La", 0.4693, 0.6728, 0.6569], ["O", 0.5712, 0.7028, 0.9189], ["Si", 0.0171, 0.0263, 0.8979], ["Si", 0.8339, 0.6814, 0.6547], ["N", 0.6756, 0.5319, 0.7191], ["O", 0.3625, 0.1844, 0.6214], ["O", 0.5739, 0.245, 0.8176], ["O", 0.5933, 0.8185, 0.7593], ["O", 0.4027, 0.642, 0.8353], ["O", 0.6425, 0.9838, 0.9224]]}, "structure_after_r2scan": {"lattice_angstrom": [[9.228, 5.328, 0.0], [-9.228, 5.328, 0.0], [0.0, 0.0, 46.752]], "sites_fractional": [["Si", 0.9994, 0.4976, 0.5864], ["Si", 0.1705, 0.8352, 0.5869], ["Si", 0.9959, 0.9972, 0.586], ["Si", 0.1566, 0.3234, 0.5889], ["Si", 0.3333, 0.6724, 0.5852], ["Si", 0.3345, 0.1651, 0.5854], ["Si", 0.4986, 0.4939, 0.5863], ["Si", 0.6594, 0.8249, 0.5874], ["Si", 0.5016, 0.001, 0.5831], ["Si", 0.6665, 0.3326, 0.5845], ["Si", 0.831, 0.6641, 0.5862], ["Si", 0.8311, 0.1614, 0.5854], ["C", 0.1644, 0.666, 0.5728], ["C", 0.3323, 0.9996, 0.5717], ["C", 0.1661, 0.1646, 0.5734], ["C", 0.329, 0.4973, 0.5763], ["C", 0.4998, 0.8327, 0.5712], ["C", 0.4987, 0.3312, 0.5713], ["C", 0.6638, 0.6613, 0.5729], ["C", 0.8283, 0.9934, 0.5725], ["C", 0.6686, 0.1673, 0.5722], ["C", 0.8341, 0.4993, 0.5728], ["C", 0.0008, 0.8321, 0.5742], ["C", 0.9984, 0.3309, 0.5729], ["Si", 0.1661, 0.6669, 0.5324], ["Si", 0.3324, 0.9998, 0.5319], ["Si", 0.1665, 0.1666, 0.5327], ["Si", 0.332, 0.4991, 0.5333], ["Si", 0.5004, 0.8331, 0.5318], ["Si", 0.4999, 0.3332, 0.5317], ["Si", 0.666, 0.6655, 0.5326], ["Si", 0.8318, 0.9982, 0.5325], ["Si", 0.6675, 0.1669, 0.5319], ["Si", 0.8335, 0.4999, 0.5324], ["Si", 0.0005, 0.8333, 0.5329], ["Si", 0.0001, 0.3329, 0.5326], ["C", 0.1667, 0.5, 0.519], ["C", 0.3333, 0.8333, 0.519], ["C", 0.1667, 1.0, 0.519], ["C", 0.3333, 0.3333, 0.519], ["C", 0.5, 0.6667, 0.519], ["C", 0.5, 0.1667, 0.519], ["C", 0.6667, 0.5, 0.519], ["C", 0.8333, 0.8333, 0.519], ["C", 0.6667, 1.0, 0.519], ["C", 0.8333, 0.3333, 0.519], ["C", 0.0, 0.6667, 0.519], ["C", 0.0, 0.1667, 0.519], ["Si", 0.1667, 0.5, 0.4784], ["Si", 0.3333, 0.8333, 0.4784], ["Si", 0.1667, 1.0, 0.4784], ["Si", 0.3333, 0.3333, 0.4784], ["Si", 0.5, 0.6667, 0.4784], ["Si", 0.5, 0.1667, 0.4784], ["Si", 0.6667, 0.5, 0.4784], ["Si", 0.8333, 0.8333, 0.4784], ["Si", 0.6667, 1.0, 0.4784], ["Si", 0.8333, 0.3333, 0.4784], ["Si", 0.0, 0.6667, 0.4784], ["Si", 0.0, 0.1667, 0.4784], ["C", 0.1667, 0.6667, 0.465], ["C", 0.3333, 0.0, 0.465], ["C", 0.1667, 0.1667, 0.465], ["C", 0.3333, 0.5, 0.465], ["C", 0.5, 0.8333, 0.465], ["C", 0.5, 0.3333, 0.465], ["C", 0.6667, 0.6667, 0.465], ["C", 0.8333, 0.0, 0.465], ["C", 0.6667, 0.1667, 0.465], ["C", 0.8333, 0.5, 0.465], ["C", 0.0, 0.8333, 0.465], ["C", 0.0, 0.3333, 0.465], ["Si", 0.1667, 0.6667, 0.4246], ["Si", 0.3333, 0.0, 0.4246], ["Si", 0.1667, 0.1667, 0.4246], ["Si", 0.3333, 0.5, 0.4246], ["Si", 0.5, 0.8333, 0.4246], ["Si", 0.5, 0.3333, 0.4246], ["Si", 0.6667, 0.6667, 0.4246], ["Si", 0.8333, 0.0, 0.4246], ["Si", 0.6667, 0.1667, 0.4246], ["Si", 0.8333, 0.5, 0.4246], ["Si", 0.0, 0.8333, 0.4246], ["Si", 0.0, 0.3333, 0.4246], ["C", 1.0, 0.5, 0.4112], ["C", 0.1667, 0.8333, 0.4112], ["C", 0.0, 0.0, 0.4112], ["C", 0.1667, 0.3333, 0.4112], ["C", 0.3333, 0.6667, 0.4112], ["C", 0.3333, 0.1667, 0.4112], ["C", 0.5, 0.5, 0.4112], ["C", 0.6667, 0.8333, 0.4112], ["C", 0.5, 1.0, 0.4112], ["C", 0.6667, 0.3333, 0.4112], ["C", 0.8333, 0.6667, 0.4112], ["C", 0.8333, 0.1667, 0.4112], ["Si", 1.0, 0.5, 0.3707], ["Si", 0.1667, 0.8333, 0.3707], ["Si", 0.0, 0.0, 0.3707], ["Si", 0.1667, 0.3333, 0.3707], ["Si", 0.3333, 0.6667, 0.3707], ["Si", 0.3333, 0.1667, 0.3707], ["Si", 0.5, 0.5, 0.3707], ["Si", 0.6667, 0.8333, 0.3707], ["Si", 0.5, 1.0, 0.3707], ["Si", 0.6667, 0.3333, 0.3707], ["Si", 0.8333, 0.6667, 0.3707], ["Si", 0.8333, 0.1667, 0.3707], ["C", 0.1667, 0.6667, 0.3572], ["C", 0.3333, 0.0, 0.3572], ["C", 0.1667, 0.1667, 0.3572], ["C", 0.3333, 0.5, 0.3572], ["C", 0.5, 0.8333, 0.3572], ["C", 0.5, 0.3333, 0.3572], ["C", 0.6667, 0.6667, 0.3572], ["C", 0.8333, 0.0, 0.3572], ["C", 0.6667, 0.1667, 0.3572], ["C", 0.8333, 0.5, 0.3572], ["C", 0.0, 0.8333, 0.3572], ["C", 0.0, 0.3333, 0.3572], ["H", 0.1667, 0.6667, 0.3344], ["H", 0.3333, 0.0, 0.3344], ["H", 0.1667, 0.1667, 0.3344], ["H", 0.3333, 0.5, 0.3344], ["H", 0.5, 0.8333, 0.3344], ["H", 0.5, 0.3333, 0.3344], ["H", 0.6667, 0.6667, 0.3344], ["H", 0.8333, 0.0, 0.3344], ["H", 0.6667, 0.1667, 0.3344], ["H", 0.8333, 0.5, 0.3344], ["H", 0.0, 0.8333, 0.3344], ["H", 0.0, 0.3333, 0.3344], ["Si", 0.0032, 0.5, 0.0008], ["Si", 0.1648, 0.8291, 0.9996], ["Si", 0.0007, 0.9992, 0.002], ["Si", 0.1636, 0.3305, 0.003], ["Si", 0.3345, 0.6719, 0.9991], ["Si", 0.3339, 0.1705, 0.0019], ["Si", 0.5019, 0.5014, 0.0005], ["Si", 0.6711, 0.836, 0.9979], ["Si", 0.5071, 0.0099, 0.998], ["Si", 0.6676, 0.3379, 0.0009], ["Si", 0.8302, 0.6643, 0.9996], ["Si", 0.8324, 0.1702, 0.9985], ["C", 0.1683, 0.6674, 0.0144], ["C", 0.334, 0.0002, 0.0116], ["C", 0.1667, 0.1672, 0.0157], ["C", 0.3332, 0.5017, 0.0119], ["C", 0.5034, 0.8381, 0.0113], ["C", 0.5004, 0.3348, 0.0146], ["C", 0.6669, 0.6692, 0.0135], ["C", 0.8342, 0.0031, 0.0126], ["C", 0.6691, 0.1713, 0.0134], ["C", 0.8366, 0.5018, 0.0136], ["C", 0.9987, 0.8306, 0.0129], ["C", 0.9984, 0.3321, 0.0142], ["Si", 0.1669, 0.6668, 0.0541], ["Si", 0.3337, 0.9995, 0.0532], ["Si", 0.1665, 0.1667, 0.055], ["Si", 0.3336, 0.5007, 0.0536], ["Si", 0.5007, 0.8345, 0.0528], ["Si", 0.5002, 0.3335, 0.0543], ["Si", 0.6669, 0.6675, 0.0536], ["Si", 0.8329, 0.0007, 0.0534], ["Si", 0.6673, 0.1674, 0.0537], ["Si", 0.8342, 0.5004, 0.0538], ["Si", 0.9992, 0.8318, 0.0537], ["Si", 0.9987, 0.3324, 0.0543], ["C", 0.1667, 0.5, 0.0672], ["C", 0.3333, 0.8333, 0.0672], ["C", 0.1667, 1.0, 0.0672], ["C", 0.3333, 0.3333, 0.0672], ["C", 0.5, 0.6667, 0.0672], ["C", 0.5, 0.1667, 0.0672], ["C", 0.6667, 0.5, 0.0672], ["C", 0.8333, 0.8333, 0.0672], ["C", 0.6667, 1.0, 0.0672], ["C", 0.8333, 0.3333, 0.0672], ["C", 0.0, 0.6667, 0.0672], ["C", 0.0, 0.1667, 0.0672], ["Si", 0.1667, 0.5, 0.1077], ["Si", 0.3333, 0.8333, 0.1077], ["Si", 0.1667, 1.0, 0.1077], ["Si", 0.3333, 0.3333, 0.1077], ["Si", 0.5, 0.6667, 0.1077], ["Si", 0.5, 0.1667, 0.1077], ["Si", 0.6667, 0.5, 0.1077], ["Si", 0.8333, 0.8333, 0.1077], ["Si", 0.6667, 1.0, 0.1077], ["Si", 0.8333, 0.3333, 0.1077], ["Si", 0.0, 0.6667, 0.1077], ["Si", 0.0, 0.1667, 0.1077], ["C", 0.1667, 0.6667, 0.1212], ["C", 0.3333, 0.0, 0.1212], ["C", 0.1667, 0.1667, 0.1212], ["C", 0.3333, 0.5, 0.1212], ["C", 0.5, 0.8333, 0.1212], ["C", 0.5, 0.3333, 0.1212], ["C", 0.6667, 0.6667, 0.1212], ["C", 0.8333, 0.0, 0.1212], ["C", 0.6667, 0.1667, 0.1212], ["C", 0.8333, 0.5, 0.1212], ["C", 0.0, 0.8333, 0.1212], ["C", 0.0, 0.3333, 0.1212], ["Si", 0.1667, 0.6667, 0.1616], ["Si", 0.3333, 0.0, 0.1616], ["Si", 0.1667, 0.1667, 0.1616], ["Si", 0.3333, 0.5, 0.1616], ["Si", 0.5, 0.8333, 0.1616], ["Si", 0.5, 0.3333, 0.1616], ["Si", 0.6667, 0.6667, 0.1616], ["Si", 0.8333, 0.0, 0.1616], ["Si", 0.6667, 0.1667, 0.1616], ["Si", 0.8333, 0.5, 0.1616], ["Si", 0.0, 0.8333, 0.1616], ["Si", 0.0, 0.3333, 0.1616], ["C", 1.0, 0.5, 0.1749], ["C", 0.1667, 0.8333, 0.1749], ["C", 0.0, 0.0, 0.1749], ["C", 0.1667, 0.3333, 0.1749], ["C", 0.3333, 0.6667, 0.1749], ["C", 0.3333, 0.1667, 0.1749], ["C", 0.5, 0.5, 0.1749], ["C", 0.6667, 0.8333, 0.1749], ["C", 0.5, 1.0, 0.1749], ["C", 0.6667, 0.3333, 0.1749], ["C", 0.8333, 0.6667, 0.1749], ["C", 0.8333, 0.1667, 0.1749], ["Si", 1.0, 0.5, 0.2154], ["Si", 0.1667, 0.8333, 0.2154], ["Si", 0.0, 0.0, 0.2154], ["Si", 0.1667, 0.3333, 0.2154], ["Si", 0.3333, 0.6667, 0.2154], ["Si", 0.3333, 0.1667, 0.2154], ["Si", 0.5, 0.5, 0.2154], ["Si", 0.6667, 0.8333, 0.2154], ["Si", 0.5, 1.0, 0.2154], ["Si", 0.6667, 0.3333, 0.2154], ["Si", 0.8333, 0.6667, 0.2154], ["Si", 0.8333, 0.1667, 0.2154], ["C", 0.1667, 0.6667, 0.2289], ["C", 0.3333, 0.0, 0.2289], ["C", 0.1667, 0.1667, 0.2289], ["C", 0.3333, 0.5, 0.2289], ["C", 0.5, 0.8333, 0.2289], ["C", 0.5, 0.3333, 0.2289], ["C", 0.6667, 0.6667, 0.2289], ["C", 0.8333, 0.0, 0.2289], ["C", 0.6667, 0.1667, 0.2289], ["C", 0.8333, 0.5, 0.2289], ["C", 0.0, 0.8333, 0.2289], ["C", 0.0, 0.3333, 0.2289], ["H", 0.1667, 0.6667, 0.2518], ["H", 0.3333, 0.0, 0.2518], ["H", 0.1667, 0.1667, 0.2518], ["H", 0.3333, 0.5, 0.2518], ["H", 0.5, 0.8333, 0.2518], ["H", 0.5, 0.3333, 0.2518], ["H", 0.6667, 0.6667, 0.2518], ["H", 0.8333, 0.0, 0.2518], ["H", 0.6667, 0.1667, 0.2518], ["H", 0.8333, 0.5, 0.2518], ["H", 0.0, 0.8333, 0.2518], ["H", 0.0, 0.3333, 0.2518], ["O", 0.6456, 0.7317, 0.8135], ["Si", 0.9694, 0.1364, 0.6361], ["Si", 0.5401, 0.6039, 0.8358], ["Si", 0.522, 0.3108, 0.8425], ["Si", 0.0525, 0.6451, 0.7468], ["O", 0.4948, 0.9994, 0.6177], ["O", 0.1949, 0.4017, 0.7286], ["O", 0.1555, 0.657, 0.9164], ["O", 0.6012, 0.3461, 0.7686], ["O", 0.0262, 0.6715, 0.7797], ["O", 0.0046, 0.4978, 0.621], ["Si", 0.5735, 0.4527, 0.6888], ["O", 0.676, 0.2373, 0.9171], ["O", 0.6309, 0.1152, 0.7754], ["Si", 0.0745, 0.2069, 0.8401], ["La", 0.2116, 0.958, 0.8458], ["Si", 0.9672, 0.358, 0.8028], ["O", 0.5253, 0.3131, 0.6677], ["O", 0.5262, 0.451, 0.826], ["Si", 0.7019, 0.7808, 0.781], ["O", 0.6569, 0.8407, 0.6818], ["O", 0.6889, 0.8456, 0.9638], ["O", 0.1581, 0.6122, 0.6693], ["N", 0.1591, 0.1576, 0.9197], ["N", 0.4091, 0.8779, 0.668], ["Si", 0.5129, 0.0022, 0.6934], ["O", 0.6605, 0.5878, 0.6663], ["O", 0.319, 0.6791, 0.9641], ["O", 0.0793, 0.9277, 0.8826], ["O", 0.2197, 0.7334, 0.7364], ["N", 0.0765, 0.3722, 0.9156], ["Si", 0.1173, 0.6869, 0.8083], ["N", 0.9286, 0.8309, 0.6701], ["Si", 0.6032, 0.4819, 0.7541], ["N", 0.0681, 0.176, 0.8745], ["N", 0.1158, 0.5191, 0.811], ["O", 0.6638, 0.3597, 0.9662], ["O", 0.0754, 0.0928, 0.8147], ["O", 0.2058, 0.8508, 0.6225], ["O", 0.8944, 0.4698, 0.8959], ["Si", 0.7016, 0.863, 0.9278], ["O", 0.2166, 0.3619, 0.8348], ["Si", 0.5054, 0.319, 0.6335], ["Si", 0.0625, 0.5077, 0.8975], ["Si", 0.1628, 0.1523, 0.954], ["N", 0.795, 0.8419, 0.7205], ["O", 0.6498, 0.3587, 0.8667], ["N", 0.8377, 0.1974, 0.9606], ["O", 0.5687, 0.9348, 0.7198], ["Si", 0.8471, 0.1939, 0.6855], ["O", 0.0277, 0.0111, 0.9676], ["O", 0.3564, 0.4345, 0.8983], ["Si", 0.7151, 0.3846, 0.8985], ["Si", 0.0288, 0.3401, 0.739], ["O", 0.4352, 0.4511, 0.7528], ["O", 0.6322, 0.7959, 0.6211], ["O", 0.6503, 0.3319, 0.6194], ["Si", 0.8362, 0.9038, 0.6839], ["O", 0.2815, 0.8243, 0.804], ["O", 0.1515, 0.5273, 0.868], ["O", 0.4573, 0.6565, 0.7161], ["O", 0.8049, 0.6396, 0.9648], ["Si", 0.2244, 0.5161, 0.838], ["Si", 0.3691, 0.4844, 0.7245], ["La", 0.423, 0.9159, 0.7616], ["Si", 0.1682, 0.6626, 0.9507], ["O", 0.9998, 0.4694, 0.7456], ["N", 0.8594, 0.9287, 0.9132], ["O", 0.1205, 0.2875, 0.6241], ["O", 0.3395, 0.7093, 0.6201], ["O", 0.8274, 0.6629, 0.6206], ["N", 0.0331, 0.496, 0.9641], ["O", 0.8401, 0.1522, 0.6202], ["Si", 0.6562, 0.2608, 0.7893], ["O", 0.053, 0.7189, 0.8361], ["O", 0.3975, 0.026, 0.7118], ["O", 0.8961, 0.5662, 0.6649], ["N", 0.91, 0.0853, 0.671], ["O", 0.5177, 0.499, 0.9657], ["O", 0.3675, 0.2008, 0.855], ["Si", 0.6721, 0.1186, 0.9399], ["O", 0.934, 0.3435, 0.6683], ["O", 0.8288, 0.371, 0.7958], ["N", 0.9295, 0.2068, 0.8222], ["N", 0.9702, 0.7067, 0.7257], ["Si", 0.6168, 0.812, 0.7219], ["N", 0.6396, 0.4798, 0.9155], ["Si", 0.0037, 0.5056, 0.6557], ["O", 0.1334, 0.2951, 0.9666], ["Si", 0.5359, 0.5549, 0.9004], ["O", 0.4896, 0.4602, 0.6219], ["O", 0.6742, 0.1361, 0.6839], ["O", 0.9889, 0.0094, 0.6208], ["Si", 0.3611, 0.8662, 0.6341], ["O", 0.0009, 0.2566, 0.7722], ["Si", 0.9486, 0.1051, 0.7956], ["Si", 0.0064, 0.336, 0.9492], ["O", 0.5381, 0.0509, 0.9638], ["O", 0.154, 0.7963, 0.9647], ["O", 0.3156, 0.1844, 0.9674], ["Si", 0.1836, 0.3021, 0.9001], ["O", 0.9072, 0.221, 0.7187], ["N", 0.7307, 0.6539, 0.7649], ["O", 0.5938, 0.6181, 0.8685], ["O", 0.8422, 0.9498, 0.783], ["La", 0.1593, 0.8203, 0.6907], ["Si", 0.811, 0.6934, 0.7304], ["Si", 0.6587, 0.498, 0.9516], ["O", 0.4069, 0.4258, 0.6948], ["La", 0.4675, 0.6637, 0.657], ["O", 0.5717, 0.6961, 0.9191], ["Si", 0.0162, 0.0191, 0.8979], ["Si", 0.8337, 0.6707, 0.655], ["N", 0.6675, 0.5118, 0.7194], ["O", 0.3596, 0.1799, 0.6208], ["O", 0.5628, 0.2269, 0.8183], ["O", 0.5899, 0.8008, 0.7597], ["O", 0.3966, 0.6245, 0.8358], ["O", 0.6398, 0.9763, 0.9223]]}, "definitions": "The barrier for holes is the channel's valence edge less the insulator's, and that for electrons is the insulator's conduction edge less the channel's. By our own rule, the glass's valence edge passes over one filled level for every 20 anions, which in oxides usually puts it 0.2 to 0.7 eV under the highest, and with nitrogen can put it further. Its conduction edge passes over up to as many empty levels that are spread over fewer than ten atoms.", "run_times": ["r²SCAN and HSE06 on the channel's crystal (8 atoms): 8 s on 16 vCPUs (Intel Xeon).", "melt, quench and vibrations of the glass with PET-MAD, 6 runs (111 atoms): 949 to 2,438 s each on 4 vCPUs (AMD EPYC, Intel Xeon).", "r²SCAN relaxation of the glass in the DFT code, 6 runs (111 atoms): 104 to 341 s each on 16 vCPUs (AMD EPYC, Intel Xeon).", "levels of the glass in the DFT code, once with HSE06 and twice with dielectric-dependent PBE0, 6 runs (111 atoms): 205 to 1,278 s each on 16 vCPUs (AMD EPYC, Intel Xeon).", "melt and quench of the insulator on the channel with PET-MAD, 10 runs (287 atoms): 772 to 1,752 s each on 16 vCPUs (AMD EPYC, Intel Xeon).", "r²SCAN relaxation of the stack in the DFT code, 10 runs (383 atoms): 191 to 485 s each on 16 vCPUs (AMD EPYC, Intel Xeon)."]}